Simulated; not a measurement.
{"formula": "C", "space_group": "P6_3/mmc", "property": "a calculation that gave no result", "of": "relaxed structure and ground state", "method": {"name": "AM05", "program": "VASP 6.6.1", "in_general": "The crystal is relaxed with density functional theory in VASP, a plane-wave PAW code, using AM05, a GGA functional, with spin. DFT starts from a learned potential's guess (PET-MAD or PET-OMat) where that lies near the starting structure, and from the starting structure too where the guess goes far. A few collinear magnetic orders are tried wherever a moment survives, and the relaxation keeps the starting symmetry unless such an order lowers it. All this is at 0 K, for perfectly ordered crystals, without zero-point energy, spin–orbit coupling, a Hubbard U or long-range dispersion forces. VASP gives the energies, forces and stresses, and our own optimiser moves the atoms and the cell, with the stress corrected for the finite cutoff."}, "notes": ["Its times may leave out other runs that it had begun."], "structure": {"relaxed_in": null, "starting_structure": "a measured one from the Crystallography Open Database", "before_relaxation": {"space_group": "P6_3/mmc", "cell": {"a": 2.464, "c": 6.711}, "sites": [["C", "2b", 0, 0, 0.25], ["C", "2c", "1/3", "2/3", 0.25]]}}, "notes_on_the_results": {"notes": ["The electrons did not reach self-consistency."]}, "run_times": {"this_calculation": ["VASP, AM05 single point, 2 runs (4 atoms, 192 k-points, spin-polarised, light settings): 7 to 9 s each on 16 vCPUs.", "The learned potential PET-OMat, finite-difference Hessian to precondition DFT's relaxation, 3 runs (4 atoms): 8 to 10 s each on 4 vCPUs (AMD EPYC), summing to 28 s.", "VASP, AM05 relaxation, with its SCF unconverged, 4 runs (4 atoms): from 2.1 min (98 k-points) to 14 min (192 k-points) on 16 vCPUs (AMD EPYC), summing to 35 min.", "VASP, check of an input that wasn't run, unfinished, 2 runs: 1 to 2 s each on 16 vCPUs (AMD EPYC).", "VASP, AM05 relaxation, unconverged (4 atoms, 147 k-points, 26 steps): 9.0 min on 16 vCPUs (AMD EPYC).", "Together these used 12 vCPU-hours."]}}